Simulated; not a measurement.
{"formula": "CaAg9Bi2", "space_group": "R-3m", "property": "plasma frequency and Fermi velocity", "method": {"name": "r²SCAN", "program": "The DFT code and BoltzTraP2 26.3.1", "known_error": "In our tests on 28 metals, its plasma frequencies missed the measured ones by 13% in the median and were mostly too high, most of all in the magnets Fe and FeSn, at 1.7 and 2.6 times the measured."}, "notes": ["BoltzTraP2 interpolated the bands from 663 irreducible k-points. The sums over the Fermi surface are at 300 K, without spin–orbit coupling. The plasma frequency is Drude's, unscreened. All electrons are taken to have one mean free path λ, which isn't calculated. Correlations that make electrons heavier are left out."], "values": {"plasma_frequency_eV": 3.91, "rms_fermi_velocity_1e5_m_per_s": 6.1, "resistivity_times_mean_free_path_1e-16_ohm_m2": 20.7, "lowest_plasma_frequency_eV": 3.89, "highest_plasma_frequency_eV": 3.94, "resistivity_times_mean_free_path_along_best_axis_1e-16_ohm_m2": 20.6, "resistivity_times_mean_free_path_along_worst_axis_1e-16_ohm_m2": 20.8}, "structure": {"cell": {"a": 5.678, "c": 27.249}, "sites": [["Ca", "3a", 0, 0, 0], ["Ag", "3b", 0, 0, 0.5], ["Ag", "6c", 0, 0, 0.3333], ["Ag", "18h", 0.1652, 0.8348, 0.2495], ["Bi", "6c", 0, 0, 0.1345]], "relaxed_in": "r²SCAN", "starting_structure": "a calculated one from the Alexandria database"}, "ground_state": {"method": "r²SCAN", "program": "dft", "energy_above_hull_meV_per_atom": 110, "magnetic_order": "none"}, "notes_on_the_results": {"notes": ["The plasma frequency is 3.89 eV in the ab plane and 3.94 along c, with a root mean square of 3.91. On their own k-mesh, these sums have 0.33 states per eV and atom at the Fermi level.", "The resistivity times λ is 20.6 × 10⁻¹⁶ Ω m² in the ab plane and 20.8 along c, with a harmonic mean of 20.7.", "The remaining notes are on the crystal's structure and ground state.", "Spin–orbit coupling takes the ground state's density of states at the Fermi level from 0.32 to 0.44 per eV per atom."]}, "run_times": {"this_property": ["r²SCAN single point with band energies (12 atoms, 196 k-points, bands at 40 k-points): 36 s on 4 vCPUs (Intel Xeon).", "r²SCAN single point with band energies, 6 runs (12 atoms, 196 k-points): from 16 s (bands at 264 k-points) to 58 s (bands at 320 k-points) on 16 vCPUs, summing to 3.4 min.", "BoltzTraP2, band interpolation and Boltzmann transport, 4 runs (12 atoms, 5 bands): from 4 s (40 irreducible k-points) to 6 s (663 irreducible k-points) on 4 vCPUs (AMD EPYC), summing to 20 s.", "Together these used 58 vCPU-minutes."]}}